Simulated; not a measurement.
{"formula": "Cr", "space_group": "Im-3m", "property": "relaxed structure and ground state", "method": {"name": "vdW-DF2", "program": "VASP 6.6.1", "in_general": "The crystal is relaxed with density functional theory in VASP, a plane-wave PAW code, using vdW-DF2, a nonlocal van der Waals functional, with spin. DFT starts from a learned potential's guess (PET-MAD or PET-OMat) where that lies near the starting structure, and from the starting structure too where the guess goes far. A few collinear magnetic orders are tried wherever a moment survives, and the relaxation keeps the starting symmetry unless such an order lowers it. All this is at 0 K, for perfectly ordered crystals, without zero-point energy, spin–orbit coupling or a Hubbard U. VASP gives the energies, forces and stresses, and our own optimiser moves the atoms and the cell, with the stress corrected for the finite cutoff.", "caveats": ["This functional's exchange is a GGA's, which makes a magnetic insulator's gap far too narrow, or closes it. In our test rev-vdW-DF2 gave NiCl₂ 1.0 eV, where HSE06 gave 4.2."]}, "notes": ["This functional's exchange is a GGA's, which makes a magnetic insulator's gap far too narrow, or closes it. In our test rev-vdW-DF2 gave NiCl₂ 1.0 eV, where HSE06 gave 4.2."], "structure": {"cell": {"a": 2.918}, "sites": [["Cr", "2a", 0, 0, 0]], "relaxed_in": "vdW-DF2", "starting_structure": "a measured one from the Crystallography Open Database", "before_relaxation": {"space_group": "Im-3m", "cell": {"a": 2.884}, "sites": [["Cr", "2a", 0, 0, 0]]}}, "values": {"volume_Å3_per_atom": 12.43, "density_g_per_cm3": 6.95, "formation_energy_eV_per_atom": 0.0, "band_gap_eV": 0.0, "magnetic_order": "antiferromagnetic", "net_spin_moment_μB_per_formula_unit": 0.0, "largest_atomic_spin_moment_μB": 1.12}, "measured": ["Measured at an unlisted temperature: a = 2.884 Å (National Bureau of Standards (U.S.), Circular 539, 5, 1955; COD 5000220). The relaxed volume is 3.6% larger."], "notes_on_the_results": {"notes": ["Relaxed Cr: space group Im-3m, 1 atom in the primitive cell, 12.43 Å³ per atom, 6.95 g/cm³", "Neighbours: Cr has 14 Cr (8 at 2.53 and 6 at 2.92 Å).", "Formation energy: 0.000 eV per atom, from antiferromagnetic bcc Cr (space group Im-3m).", "Magnetism: antiferromagnetic, with no net moment. Spins are opposed in all of the Cr–Cr pairs at 2.53 Å and in none at 2.92 Å. The spins form alternating (100) layers, 1.5 Å apart. The moments within atomic spheres, whose radii are about 0.4 of each atom's shortest bond and so grow with it, are Cr ±1.12 μB.", "This is the lowest state found from ten collinear starts. On the structure relaxed from parallel spins, rougher runs with fewer k-points give the states these energies in meV per Cr, by the share of Cr–Cr pairs that are opposed: this order (all at 2.51 Å), −16.9; no moments, 0. With each relaxed and with the full k-points, this state lies 18.9 meV per Cr below the state without moments.", "Band gap (vdW-DF2): none, so it is a metal. The density of states at the Fermi level, averaged over about 0.1 eV, is 0.31 per eV per atom."]}, "run_times": {"this_calculation": ["VASP, vdW-DF2 single point, 14 runs (light settings): from 10 s (1 atom, 15×15×15 k-mesh) to 59 s (4 atoms, 1,024 k-points, spin-polarised) on 16 vCPUs, summing to 5.5 min.", "The learned potential PET-OMat, finite-difference Hessian to precondition DFT's relaxation, 8 runs: from 9 s to 12 s (both of those: 2 atoms) on 4 vCPUs (AMD EPYC), summing to 85 s.", "VASP, vdW-DF2 relaxation, 8 runs: from 23 s (1 atom, 16×16×16 k-mesh, 2 steps) to 2.5 min (2 atoms, 13×13×13 k-mesh, spin-polarised, 5 steps) on 16 vCPUs, summing to 11 min.", "VASP, vdW-DF2 single point with band energies (2 atoms, 4,394 k-points, bands at 176 k-points, spin-polarised): 54 s on 16 vCPUs (Intel Xeon).", "Together these used 4.6 vCPU-hours."]}}